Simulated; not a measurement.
{"formula": "Ca3Ni4As4", "space_group": "Pmmm", "property": "magnetic ground state among collinear orders", "method": {"name": "r²SCAN", "program": "dft", "known_error": "On metals of V to Ni other than oxides and halides in our tests, it told rightly whether a magnet has a net moment or is an antiferromagnet in 82 of 96, made strong magnets' net moments 14% too large on average, and gave moments to 13 of 22 that have no magnetic order. Its competing phases and elements may have used any of our builds. Put on one zero, their energies agreed within 0.13 meV per atom in nine of ten, but about one magnetic run in fifty ended in another state."}, "notes": ["The moments are spins alone, and a site's is that within a sphere whose radius is about 0.4 of its atom's shortest bond.", "A label such as Ni1 counts that element's sites, in the structure's order.", "Plain r²SCAN's moments in the antiferromagnetic metals that we tested were about right where the measured ones are large, but 1 to 2 μB too high where those are about 2 μB or less. Plain r²SCAN also gives moments, small or large, to many metals that have no magnetic order."], "caution": "Some of these results are doubtful; see the notes after them.", "values": {"magnetic_order": "antiferromagnetic", "kind_of_order_is_decided_in_this_method": false, "net_moment_μB_per_formula_unit": 0.0, "site_moments_μB": {"Ni1": [0.23, -0.23], "Ni2": [0.18, -0.18]}, "list_of_orders": [{"order": "parallel spins", "energy_meV_per_magnetic_atom": 0}, {"order": "the ground state's order (spins opposed in all of the Ni1–Ni1 pairs at 12.10 Å)", "energy_meV_per_magnetic_atom": 0.5}, {"order": "no moments", "energy_meV_per_magnetic_atom": 3.0}]}, "structure": {"cell": {"a": 4.003, "b": 4.003, "c": 12.101}, "sites": [["Ca", "1a", 0, 0, 0], ["Ca", "2r", 0, 0.5, 0.2983], ["Ni", "1c", 0, 0, 0.5], ["Ni", "1h", 0.5, 0.5, 0.5], ["Ni", "2s", 0.5, 0, 0.1921], ["As", "2s", 0.5, 0, 0.3821], ["As", "2t", 0.5, 0.5, 0.108]], "relaxed_in": "r²SCAN", "starting_structure": "a calculated one from the Open Quantum Materials Database"}, "ground_state": {"method": "r²SCAN", "program": "dft", "energy_above_hull_meV_per_atom": 34}, "notes_on_the_results": {"notes": ["By their coarse meshes of k-points, the list's energies can be several meV off.", "Another structure of this formula, one from OQMD in space group Immm, lies 33 meV per atom below the crystal.", "The magnetic order is undecided, since the lowest states are too close to rank with confidence. One of them has a net moment of 0.4 μB per formula unit, and the values are for another. Spins are parallel out to 12.01 Å, and opposed in all of the Ni1–Ni1 pairs at 12.10 Å and in all of the Ni2–Ni2 pairs at 12.10 Å. The spins form alternating (001) layers, 12.1 Å apart. DFT often gives a metal weak moments that the real one lacks, so this one's may not be real.", "This is the lowest state found from 11 collinear starts. The list's distances and energies, per magnetic atom, are from rougher runs with fewer k-points, on the structure relaxed from parallel spins. With the full k-points, and relaxed only where that promised a gain, this state lies 0.4 meV per magnetic atom below parallel spins. Relaxing this order promised next to no gain, so its structure is the one to which the parallel start relaxed. The atoms that count as magnetic here are half of the Ni."]}}